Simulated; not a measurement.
{"formula": "Y6CTe3Se2", "space_group": "C2/m", "property": "plasma frequency and Fermi velocity", "method": {"name": "r²SCAN+rVV10", "program": "The DFT code and BoltzTraP2 26.3.1", "known_error": "In our tests on 28 metals, its plasma frequencies missed the measured ones by 13% in the median and were mostly too high, most of all in the magnets Fe and FeSn, at 1.7 and 2.6 times the measured."}, "notes": ["BoltzTraP2 interpolated the bands from 227 irreducible k-points. The sums over the Fermi surface are at 300 K, without spin–orbit coupling. The plasma frequency is Drude's, unscreened. All electrons are taken to have one mean free path λ, which isn't calculated. Correlations that make electrons heavier are left out."], "values": {"plasma_frequency_eV": 3.17, "rms_fermi_velocity_1e5_m_per_s": 4.87, "resistivity_times_mean_free_path_1e-16_ohm_m2": 24.6, "lowest_plasma_frequency_eV": 2.34, "highest_plasma_frequency_eV": 3.54, "resistivity_times_mean_free_path_along_best_axis_1e-16_ohm_m2": 20.0, "resistivity_times_mean_free_path_along_worst_axis_1e-16_ohm_m2": 42.4}, "structure": {"cell": {"a": 7.096, "b": 12.258, "c": 7.288, "beta": 108.82}, "sites": [["Y", "4i", 0.2257, 0, 0.7892], ["Y", "8j", 0.2159, 0.1491, 0.2022], ["C", "2a", 0, 0, 0], ["Te", "2d", 0, 0.5, 0.5], ["Te", "4h", 0, 0.1764, 0.5], ["Se", "4g", 0, 0.3352, 0]], "relaxed_in": "r²SCAN+rVV10", "starting_structure": "a calculated one from the Alexandria database"}, "ground_state": {"method": "r²SCAN+rVV10", "program": "dft", "energy_above_hull_meV_per_atom": 3, "magnetic_order": "none"}, "notes_on_the_results": {"notes": ["The plasma frequency is 3.54 eV along b, 3.47 at 4° from a and 2.34 at 4° from the normal to the ab plane, with a root mean square of 3.17. On their own k-mesh, these sums have 0.40 states per eV and atom at the Fermi level.", "The resistivity times λ is 20.0 × 10⁻¹⁶ Ω m² along b, 20.7 at 3° from a and 42.4 at 3° from the normal to the ab plane, with a harmonic mean of 24.6."]}, "run_times": {"this_property": ["r²SCAN+rVV10 single point with band energies, 3 runs (12 atoms, 180 k-points): from 16 s (bands at 84 k-points) to 26 s (bands at 320 k-points) on 16 vCPUs (AMD EPYC), summing to 61 s.", "BoltzTraP2, band interpolation and Boltzmann transport, 2 runs (12 atoms, 4 bands): 3 s (227 irreducible k-points) and 4 s (84 irreducible k-points) on 4 vCPUs (AMD EPYC).", "Together these used 17 vCPU-minutes."]}}